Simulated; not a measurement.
{"formula": "KSmPdO3", "space_group": "C2/m", "property": "quasiparticle band gap", "method": {"name": "G₀W₀ from r²SCAN with our DFT code's correction for the incomplete basis, without phonons or spin–orbit coupling", "program": "Our DFT code, with the basis correction from", "known_error": "In our tests on 13 compounds of Ru, Pd, Os, Ir or Pt, G₀W₀ from r²SCAN with the basis correction and the self-energy's diagonal alone missed 8 measured band gaps by 0.1 eV on average (by 13% in the median) and by 0.3 at worst, and was too wide in 5 and too narrow in 3. It lay from 0.12 eV below to 0.54 eV above the 5 measured optical gaps, which excitons can lower, and differed from them by 10% in the median. Spin–orbit coupling was included in those tests. No compound in those tests contains O, or has a measured gap over 2 eV, so the error may be larger here."}, "notes": ["Excitons absorb light below this gap: by some tens of meV in a covalent semiconductor, by up to several tenths of an eV in an oxide, and by 1 to 4 eV where molecular ions or separate groups, such as NO₂⁻ or VO₄³⁻, hold them.", "Coordinates of k are in the reciprocal axes of the conventional cell.", "The remaining notes are on the crystal's structure and ground state.", "Sm is calculated as trivalent, with its 4f electrons held in the core, so their moment and levels are left out. Its PAW file is pslibrary's, regenerated with an added f projector that was set by agreement with VASP.", "Sm's empty 4f level may really lie below the conduction band, and narrow the gap."], "structure": {"cell": {"a": 13.119, "b": 3.922, "c": 7.361, "beta": 104.68}, "sites": [["K", "4i", 0.1433, 0, 0.0642], ["Sm", "4i", 0.1496, 0, 0.5774], ["Pd", "4i", 0.4933, 0, 0.7252], ["O", "4i", 0.0063, 0, 0.309], ["O", "4i", 0.3305, 0, 0.6325], ["O", "4i", 0.3474, 0, 0.2239]], "relaxed_in": "r²SCAN", "starting_structure": "a measured one from the Crystallography Open Database"}, "values": {"band_gap_eV": 2.35, "gap_type": "indirect", "valence_top_at": "zone-boundary point k = (0.5, 0.5, 0)", "conduction_bottom_at": "zone-boundary point k = (1, 0, 0)", "least_direct_gap_eV": 2.65, "least_direct_gap_at": "zone-boundary point k = (1, 0, 0)", "numerical_error_eV": 0.25, "quasiparticle_weight_at_valence_top": 0.73, "quasiparticle_weight_at_conduction_bottom": 0.75, "gap_between_the_same_states_in_r²SCAN_eV": 0.97, "gap_between_the_same_states_with_bare_exchange_eV": 10.7}, "ground_state": {"method": "r²SCAN", "program": "our DFT code", "energy_above_hull_meV_per_atom": 0, "band_gap_eV": 0.97, "magnetic_order_without_4f_moments": "none"}, "notes_on_the_results": {"notes": ["On 80 k-points, with the screening and the empty bands cut off at 100 eV, G₀W₀'s gap is an unconverged 2.24 eV between the final edge states. Extrapolating the mesh, from 48 and 80 points, changes that by −0.01 eV. Our DFT code's own correction for the incomplete basis, taken from two further runs on that finer mesh, one without it and one with it and with the program's own choice of bands and screening cutoff, changes it by +0.12 eV. The numerical error is about ±0.25 eV, mostly from the basis. The basis's share of that error isn't measured for this crystal, but is taken as 40% of the correction, and at least 0.25 eV.", "G₀W₀ more than doubles r²SCAN's gap, so it depends more than usual on that start. In our tests on 14 such crystals (with an extrapolated basis), a start from HSE06 gave 0.1 to 1.3 eV more, with a median of 0.45.", "The compact d levels of Pd converge very slowly with the basis in GW, so where they form a band edge, the gap rests on our DFT code's correction for that basis, and may be off by a few tenths of an eV. Its accuracy isn't established for Pd, where the error may be larger.", "The 4f electrons of Sm are held in the core, so this is the gap between the other bands, and any 4f level inside it is missed.", "As is usual, this G₀W₀ takes only the self-energy's diagonal, and linearises the quasiparticle equation. The weights Z are from the runs without the basis correction.", "Our DFT code gives the quasiparticle levels and their correction for the basis, and our own scripts extrapolate them in k-points and interpolate them onto a denser mesh of k-points."]}, "run_times": {"this_property": ["Our DFT code, G₀W₀@r²SCAN quasiparticle energies with their ground state, 2 runs (12 atoms, 472 bands, 100 eV screening cutoff): 31 s (48 k-points) and 51 s (80 k-points) on 16 vCPUs (Intel Xeon).", "Our DFT code, r²SCAN single point with band energies (12 atoms, 128 k-points, bands at 36 k-points): 18 s on 4 vCPUs (Intel Xeon).", "Our DFT code, G₀W₀@r²SCAN quasiparticle energies without the basis correction, with their ground state (12 atoms, 80 k-points, 472 bands, 100 eV screening cutoff): 2.2 min on 4 vCPUs (Intel Xeon).", "Our DFT code, G₀W₀@r²SCAN quasiparticle energies with the basis correction, with their ground state (12 atoms, 80 k-points, 303 bands, 100 eV screening cutoff): 2.6 min on 4 vCPUs (Intel Xeon).", "Together these used 42 vCPU-minutes."]}}